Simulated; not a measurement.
{"material": "amorphous Si₅₈Al₁₅B₁₄Sr₁₃ oxynitride with 36% N", "nominal_atomic_percent": {"Al": 6.09, "B": 5.69, "N": 21.38, "O": 38.0, "Si": 23.56, "Sr": 5.28}, "how_its_cells_were_made": "The learned potential PET-MAD-S 1.6 cooled 6 melts of about 100 atoms (starting temperature 3900 to 4400 K) at 110 to 120 K/ps, with its pressure corrected to DFT's, to 45% of their starting temperature, and then to 300 K in a few ps. VASP, in r²SCAN+rVV10 without spin, then relaxed each glass's atoms and volume at 0 K. Springs kept the hot anions from pairing. So fast a quench leaves more disorder than a real glass has, and the composition may really crystallise or unmix.", "caution": "Some of these results are doubtful; see the notes after them.", "cells": 6, "density": {"method": "The volume that VASP's r²SCAN+rVV10 gave after the learned potential's quench.", "known_error": "It was 4% from the measured density (root mean square) in 45 oxide glasses and dense films.", "g_per_cm3": 2.92}, "thermal_conductivity": {"method": "Calculated by the harmonic theory of Allen and Feldman, in r²SCAN+rVV10 without spin, by our plane-wave PAW DFT code. That relaxed each cell's atoms again at its volume, to 0.003 eV/Å, and found its force constants by perturbation theory, at 500 eV and Γ. They were interpolated to 4×4×4 wavevectors, with the long-ranged forces of the Born charges. A mode's diffusivity sums its couplings to the others by the heat flux, and we gave that sum's delta function a Gaussian's standard deviation of 1.5 to 1.7 meV, which is four spacings of the lower half of the modes. The modes have Bose–Einstein statistics, and the structure is frozen at every temperature. Anharmonicity, the long free paths of sound waves, any electrons' heat and a film's interfaces are left out.", "known_error": "It usually reads low, and it failed its check on films. For about 55 bulk oxide glasses at room temperature, it gave a median 0.8 of the measured value, and 0.65 to 1.1 for eight in ten. About a quarter of those were measured as diffusivities, which we multiplied by our own heat capacities. For 19 oxide and nitride films the median was 0.8 too, but that range was 0.5 to 1.6, and it predicted the changes between one laboratory's films no better than assuming none. In–Zn and In–Ga–Zn oxides read 0.45 to 0.75, and no oxide of Hf or Zr could be checked. Other temperatures are nearly unchecked, and the cold values can be much lower still, as Si₃N₄'s was at 100 K.", "numerical_tests": "In tests on three to fourteen oxide cells each, other k-points, a higher cutoff or HSE06 moved the value at 300 K by under 2%. Twice the atoms moved Al₂O₃'s by 2%, and SiO₂'s by −1 ± 8%. VASP's force constants, with our own sum, agreed within 3% in two cells.", "cautions": ["Some of these results are doubtful; see the notes after them."], "at_300_k_w_per_m_k": 0.905, "its_standard_error_over_the_cells": 0.03, "by_cell_at_300_k_w_per_m_k": {"1": 0.997, "2": 0.841, "3": 0.823, "4": 0.947, "5": 0.967, "6": 0.857}, "thermal_diffusivity_at_300_k_mm2_per_s": 0.472, "by_temperature_w_per_m_k": {"100 K": 0.396, "150 K": 0.586, "200 K": 0.726, "250 K": 0.828, "300 K": 0.905, "400 K": 1.01, "500 K": 1.07, "600 K": 1.11}, "notes_on_the_results": {"cautions": ["In cell 4, some interpolated modes away from Γ are imaginary, and are left out."]}}, "minimum_thermal_conductivity": {"method": "Cahill and Pohl's formula, for comparison, with the speeds of sound from Voigt's averages of VASP's r²SCAN+rVV10 elastic constants. For those a learned potential proposed how the ions follow a strain.", "known_error": "For about 75 oxides and nitrides, the value at 300 K was a median 1.0 times the measured one, and 0.7 to 1.6 for eight in ten. Such cells' Young's moduli average about a fifth under the measured ones, so the speeds are probably a tenth low.", "longitudinal_and_transverse_speeds_km_per_s": [6.97, 3.94], "at_300_k_w_per_m_k": 1.2, "at_high_temperature_w_per_m_k": 1.5}, "thermodynamics": {"method": "Our harmonic sums over the same r²SCAN+rVV10 modes of our DFT code, at constant volume.", "known_error": "They weren't checked against measurements. They leave out anharmonicity, expansion, the glass transition and the configurational entropy.", "heat_capacity_j_per_g_k": {"100 K": 0.224, "150 K": 0.358, "200 K": 0.475, "250 K": 0.574, "300 K": 0.657, "400 K": 0.783, "500 K": 0.867, "600 K": 0.925}, "vibrational_entropy_at_300_k_j_per_k_and_mole_of_atoms": 13.7, "zero_point_energy_mev_per_atom": 103.0}, "vibrations": {"method": "Our sums over the same harmonic r²SCAN+rVV10 modes and Allen–Feldman diffusivities of our DFT code, with the cells pooled. A participation ratio is 1 where all atoms share a mode's energy equally.", "known_error": "They weren't checked against measurements. In four cells of various glasses, VASP's wavenumbers agreed within about 5 cm⁻¹ (root mean square). So small a cell describes the lowest band poorly, and overstates a localised mode's participation ratio.", "columns": ["per cent of the modes", "their mean diffusivity in mm²/s", "per cent of the conductivity at 300 K", "their mean participation ratio at Γ", "per cent of the infrared intensity at Γ, by the Born charges of every cell"], "by_wavenumber_per_cm": {"0 to 100": [5.1, 0.687, 12.4, 0.12, 0.5], "100 to 200": [11.5, 0.628, 24.6, 0.36, 1.1], "200 to 300": [12.0, 0.573, 21.8, 0.45, 1.5], "300 to 400": [12.3, 0.498, 17.4, 0.44, 3.8], "400 to 500": [10.9, 0.389, 10.5, 0.45, 7.3], "500 to 600": [7.1, 0.325, 4.8, 0.38, 4.9], "600 to 700": [7.9, 0.277, 3.7, 0.31, 6.7], "700 to 800": [7.2, 0.192, 1.9, 0.26, 8.6], "800 to 900": [6.1, 0.161, 1.0, 0.19, 14.7], "900 to 1000": [6.1, 0.164, 0.8, 0.15, 15.3], "1000 to 1100": [6.1, 0.196, 0.7, 0.15, 15.4], "1100 to 1200": [4.0, 0.192, 0.3, 0.1, 8.9], "1200 to 1300": [1.7, 0.14, 0.1, 0.07, 4.1], "1300 to 1400": [1.0, 0.081, 0.0, 0.04, 3.5], "1400 to 1500": [0.7, 0.051, 0.0, 0.03, 2.8], "1500 to 1600": [0.1, 0.02, 0.0, 0.02, 0.4], "1800 to 1900": [0.1, 0.023, 0.0, 0.02, 0.4]}}, "dielectric_response": {"method": "Perturbation theory in r²SCAN+rVV10 by our DFT code, on a shifted 2×2×2 mesh, with the ions' part from the harmonic modes at Γ. One soft mode can dominate that part in a cell, so these are medians over every cell.", "known_error": "These weren't themselves checked against measurements. In 356 oxide cells both constants were a median 2% above those of a method in VASP, whose static constant erred by about 25% against measured oxides. That one was 1.6 to 1.8 times too high for five of nine films with much La or Zr, and only 0.4 to 0.6 of the four highest measured constants, those of Nb₂O₅, SrTa₂O₆, LaLuO₃ and a bismuth borate.", "electronic_dielectric_constant": 2.92, "static_dielectric_constant": 7.33, "mean_born_charges_e": {"Al": 2.69, "B": 2.03, "N": -2.14, "O": -1.84, "Si": 3.15, "Sr": 2.48}}, "notes_on_the_results": {"caution": ["In these cells, as last relaxed in r²SCAN+rVV10 by our DFT code, boron has only two neighbours within 2 Å at 1 of 34 sites. The learned potential's fast quench often leaves such atoms, which a real glass needn't have. In r²SCAN+rVV10, cells with them typically have a harmonic mode at 1,800 to 2,100 cm⁻¹, which cells without them lack."]}, "run_times": ["r²SCAN+rVV10 relaxation, perturbation theory with a field and Allen–Feldman sums in our DFT code, 6 runs (96 to 103 atoms): 348 to 583 s each on 16 vCPUs (AMD EPYC, Intel Xeon)."]}